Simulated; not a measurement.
{"material": "amorphous SiO₂/largely crystalline HfO₂ with an oxide layer of Ta, at 3.6×10¹⁴ cations/cm²", "family": "thinner and thicker dipole layers between amorphous silica and largely crystalline hafnia", "design": {"dopant": "Ta", "codopant": null, "share": 50, "cations": 4}, "added_cations_1e14_per_cm2": {"Ta": 3.63}, "method": "Learned potentials made this structure. NEP89 quenched the two films, and PET-MAD relaxed them, and then, with every mass set to 25 u, melted the middle of the stack at 5000 K, held it at 3200 K for 4.5 ps, cooled it to 1400 K in 9 ps and then to 100 K, and relaxed it. r²SCAN at 500 eV (PAW, Γ point, dipole correction) then relaxed it for up to 12 steps, towards 0.12 eV/Å. Atoms tagged 0 stayed where the potentials put them, and those tagged 2 moved as one body. The undoped stacks' and crystalline oxides' values were calculated beforehand in the DFT code, with the same PAW files. A threshold shift is the vacuum step of a blank, which is the same stack with a layer of HfO₂, less this stack's. The blank's layer has as many cations as this one. What HSE06 adds to the blank is taken from a blank with eight. No cell was tested for whether bonds still join the silica to the hafnia.", "check_against_measurements": "At this dose the method failed its check. With La, Al and Y, mean shifts from the blank were 0.165 V off, where predicting no shift gives 0.166, though the three came out in the measured order. From the stack with no layer, which wasn't the check's zero, they were 0.05 V off. The measured values were interpolated or scaled from other doses, and the other elements and quantities are unchecked at this one. Measured with Ta alone, in other stacks: about +0.1 V from a cap of unknown dose (Sato et al., VLSI Symposium 2008).", "limits": "There is no silicon channel, gate metal or fixed charge, and the layer was put at the interface by hand. The potentials have no explicit long-range electrostatics. PET-MAD's energies favour large dipoles more than r²SCAN's do, so it probably exaggerates differences between layers. The slab's free faces can set its gap. The melt's height is fixed by an assumed volume for each oxide, which the added thickness mostly repeats.", "note": "This is one small glass. Its step scatters from glass to glass by 0.6 to 1.2 V, depending on the layer, so only the mean of many is a prediction. A state's shares are as the DFT code divides it among the atoms, and another division would give other shares.", "zero_of_the_shifts": "The blank only adds HfO₂ to HfO₂, which should shift nothing, yet its vacuum step lies 0.21 ± 0.05 V from that of the stack with no layer, for an unknown cause. So the zero of these shifts is unsure by about that much, and those from the blank were mostly more negative than the measured ones.", "threshold_shift_of_all_cells_V": {"mean": -0.264, "standard_error": 0.068, "cells": 128, "mean_from_the_stack_with_no_layer": -0.051}, "r2SCAN": {"vacuum_step_hafnia_less_silica_eV": -0.39, "slab_gap_eV": 3.466, "highest_filled_state_shares": {"Si": 0.0, "O": 0.95, "Hf": 0.05, "Ta": 0.0}, "lowest_empty_state_shares": {"Si": 0.04, "O": 0.37, "Hf": 0.0, "Ta": 0.59}, "threshold_shift_V": -1.549, "largest_force_left_eV_per_angstrom": 0.098, "dopants": {"Ta": {"effective_coordination_number": 4.48, "oxygen_bond_angstrom": 1.914, "share_of_its_oxygens_on_Si": 0.35, "share_of_its_oxygens_on_Hf": 0.7}}, "Si_O_Si_bridges": 41, "oxygens_on_one_Si": 14, "O_O_bonds": 0}, "structure_from_the_learned_potentials": {"cell_angstrom": [10.5, 10.5, 28.0], "elements": "Si O O Si O O O O O O O O O O Si O O O O Si O Si O Si O O O Si O O Si O Si Si O O O O O Si O O Si Si Si Si Si O O O O O O Si Si O O O Si Si Si Si O O O O O O Si Si O O O O O Hf O O Hf Hf O O O Hf Hf O Hf O Hf O O Hf O O O O O O O O O O Hf Hf O Hf O Hf Hf Hf O O Hf O O O O O O O O Hf O O O O O O Hf O O Hf O Hf Hf O Hf O Hf Hf Hf O O O O Ta O O O O O O Ta O O Ta Ta O", "tags": "01100000110010110111111101010010011001101110101111100110110000110000011012222112121222122211122222122121112111112111221112112121122211112221212211111111111111", "positions_angstrom": [[5.218, 5.362, 7.895], [2.931, 4.397, 9.813], [9.332, 3.1, 9.036], [4.324, 3.213, 6.006], [1.137, 1.319, 5.822], [6.629, 0.207, 6.024], [0.399, 10.289, 7.976], [4.559, 6.758, 7.336], [3.286, 1.944, 12.219], [1.225, 0.448, 11.863], [2.836, 3.386, 5.364], [2.194, 7.564, 6.552], [0.826, 9.15, 10.101], [7.838, 1.337, 8.141], [1.779, 3.46, 9.18], [8.75, 5.659, 9.908], [4.456, 1.588, 6.135], [9.091, 8.302, 9.677], [5.601, 7.39, 11.731], [8.012, 5.026, 13.793], [5.437, 5.66, 9.492], [4.246, 9.999, 9.314], [3.199, 0.521, 9.963], [7.484, 2.636, 12.362], [0.028, 6.51, 5.403], [9.709, 9.489, 12.302], [10.154, 7.907, 7.557], [9.261, 7.008, 10.663], [5.563, 3.87, 5.13], [4.366, 4.037, 7.428], [0.037, 10.178, 11.132], [4.326, 9.26, 6.183], [7.028, 4.199, 5.832], [9.557, 4.672, 8.944], [8.516, 7.205, 12.069], [3.38, 8.829, 8.548], [7.637, 2.713, 6.04], [5.301, 9.482, 10.395], [4.721, 4.942, 11.933], [1.472, 2.885, 6.1], [3.324, 6.838, 10.701], [7.114, 9.384, 12.403], [5.609, 9.032, 11.924], [0.607, 7.782, 6.234], [3.806, 4.813, 13.285], [0.201, 0.11, 6.354], [8.463, 8.646, 12.892], [9.57, 5.22, 14.162], [8.374, 1.944, 13.592], [3.908, 8.579, 16.828], [1.678, 9.992, 17.444], [1.792, 2.91, 7.692], [9.182, 0.542, 6.043], [4.884, 6.202, 10.929], [8.597, 1.728, 9.542], [9.522, 5.233, 7.453], [7.751, 2.147, 10.824], [9.591, 0.567, 10.108], [10.381, 8.952, 8.789], [7.81, 1.194, 6.54], [5.103, 0.162, 6.576], [3.623, 8.076, 7.122], [0.664, 4.715, 9.414], [5.964, 2.238, 12.583], [5.194, 0.178, 8.184], [0.514, 9.245, 5.519], [6.644, 5.122, 7.127], [0.252, 3.848, 5.627], [9.777, 5.136, 5.866], [2.373, 1.303, 11.12], [1.447, 2.347, 10.254], [8.309, 4.967, 5.144], [3.654, 9.509, 19.214], [5.389, 8.447, 21.046], [5.39, 5.728, 20.861], [1.892, 6.983, 22.443], [1.891, 5.729, 20.861], [1.04, 7.156, 18.445], [7.771, 7.63, 16.049], [5.387, 1.727, 22.434], [7.457, 1.866, 19.009], [3.637, 0.434, 22.799], [3.632, 6.749, 18.696], [7.138, 9.565, 21.331], [0.139, 4.32, 21.349], [1.886, 3.202, 21.052], [2.064, 5.306, 18.677], [7.136, 2.874, 22.869], [8.886, 1.727, 22.437], [8.889, 3.206, 21.056], [0.01, 9.816, 19.307], [8.714, 3.302, 18.363], [4.91, 1.112, 17.793], [7.138, 8.129, 22.865], [1.882, 0.479, 20.848], [8.893, 5.733, 20.867], [8.886, 0.48, 20.848], [1.891, 8.449, 21.045], [6.955, 3.177, 16.992], [0.137, 2.874, 22.87], [5.387, 0.476, 20.847], [1.786, 5.052, 16.763], [3.639, 4.317, 21.341], [1.336, 0.888, 18.78], [6.5, 9.017, 16.4], [5.592, 4.907, 15.496], [3.64, 8.131, 22.864], [9.33, 6.904, 18.717], [0.041, 4.62, 15.779], [8.698, 0.049, 18.546], [9.121, 5.932, 17.021], [4.083, 3.494, 14.207], [5.39, 6.981, 22.444], [3.867, 4.233, 19.233], [8.41, 0.709, 16.644], [6.958, 9.719, 19.153], [7.136, 0.433, 22.804], [3.642, 5.686, 22.816], [8.963, 8.512, 17.593], [7.178, 3.888, 14.697], [10.062, 1.761, 18.662], [3.64, 9.566, 21.327], [2.164, 2.358, 17.686], [4.265, 5.913, 14.367], [7.14, 5.686, 22.821], [6.092, 6.224, 16.859], [8.89, 8.452, 21.053], [9.395, 3.201, 16.441], [5.583, 2.788, 18.46], [5.389, 3.201, 21.05], [0.147, 5.686, 22.824], [1.886, 1.727, 22.436], [6.934, 4.418, 19.189], [5.383, 9.747, 17.83], [5.675, 6.094, 18.836], [4.472, 3.74, 16.775], [0.141, 9.567, 21.329], [0.134, 0.432, 22.804], [8.892, 6.984, 22.45], [4.587, 1.251, 13.598], [7.139, 4.32, 21.346], [0.011, 4.599, 19.134], [3.637, 2.875, 22.865], [0.144, 8.13, 22.863], [8.624, 8.465, 14.467], [7.709, 1.989, 15.451], [0.354, 6.685, 11.027], [7.129, 6.247, 14.437], [1.321, 3.294, 14.978], [7.311, 7.062, 19.078], [7.835, 4.273, 12.345], [3.31, 1.243, 15.246], [2.585, 8.438, 18.06], [2.26, 5.039, 12.658], [6.095, 1.261, 15.089], [2.834, 2.838, 15.974], [1.925, 5.662, 10.931], [4.64, 9.844, 12.915]]}, "structure_after_r2SCAN": {"cell_angstrom": [10.5, 10.5, 28.0], "elements": "Si O O Si O O O O O O O O O O Si O O O O Si O Si O Si O O O Si O O Si O Si Si O O O O O Si O O Si Si Si Si Si O O O O O O Si Si O O O Si Si Si Si O O O O O O Si Si O O O O O Hf O O Hf Hf O O O Hf Hf O Hf O Hf O O Hf O O O O O O O O O O Hf Hf O Hf O Hf Hf Hf O O Hf O O O O O O O O Hf O O O O O O Hf O O Hf O Hf Hf O Hf O Hf Hf Hf O O O O Ta O O O O O O Ta O O Ta Ta O", "tags": "01100000110010110111111101010010011001101110101111100110110000110000011012222112121222122211122222122121112111112111221112112121122211112221212211111111111111", "positions_angstrom": [[5.218, 5.362, 7.895], [2.906, 4.394, 9.803], [9.316, 3.095, 9.047], [4.324, 3.213, 6.006], [1.137, 1.319, 5.822], [6.629, 0.207, 6.024], [0.399, 10.289, 7.976], [4.559, 6.758, 7.336], [3.213, 1.992, 12.157], [1.197, 0.438, 11.858], [2.836, 3.386, 5.364], [2.194, 7.564, 6.552], [0.81, 9.148, 10.106], [7.838, 1.337, 8.141], [1.756, 3.46, 9.178], [8.718, 5.658, 9.884], [4.456, 1.588, 6.135], [9.074, 8.31, 9.651], [5.571, 7.362, 11.72], [7.875, 4.974, 13.698], [5.428, 5.641, 9.488], [4.243, 9.998, 9.31], [3.184, 0.503, 9.959], [7.36, 2.584, 12.289], [0.028, 6.51, 5.403], [9.676, 9.456, 12.305], [10.154, 7.907, 7.557], [9.23, 7.011, 10.632], [5.563, 3.87, 5.13], [4.366, 4.037, 7.428], [0.005, 10.162, 11.145], [4.326, 9.26, 6.183], [7.028, 4.199, 5.832], [9.535, 4.664, 8.942], [8.464, 7.193, 12.025], [3.38, 8.829, 8.548], [7.637, 2.713, 6.04], [5.312, 9.444, 10.352], [4.65, 4.916, 11.91], [1.472, 2.885, 6.1], [3.306, 6.827, 10.658], [7.075, 9.378, 12.366], [5.578, 9.004, 11.888], [0.607, 7.782, 6.234], [3.71, 4.77, 13.244], [0.201, 0.11, 6.354], [8.408, 8.62, 12.869], [9.437, 5.164, 14.054], [8.258, 1.874, 13.496], [3.604, 8.466, 16.661], [1.346, 9.876, 17.259], [1.792, 2.91, 7.692], [9.182, 0.542, 6.043], [4.85, 6.179, 10.921], [8.582, 1.716, 9.539], [9.522, 5.233, 7.453], [7.664, 2.101, 10.764], [9.573, 0.563, 10.119], [10.381, 8.952, 8.789], [7.81, 1.194, 6.54], [5.103, 0.162, 6.576], [3.623, 8.076, 7.122], [0.642, 4.716, 9.395], [5.846, 2.171, 12.484], [5.194, 0.178, 8.184], [0.514, 9.245, 5.519], [6.644, 5.122, 7.127], [0.252, 3.848, 5.627], [9.777, 5.136, 5.866], [2.322, 1.296, 11.082], [1.392, 2.322, 10.208], [8.309, 4.967, 5.144], [3.302, 9.432, 19.06], [5.074, 8.327, 20.91], [5.075, 5.608, 20.726], [1.577, 6.863, 22.308], [1.576, 5.609, 20.726], [0.743, 7.054, 18.302], [7.526, 7.544, 15.958], [5.072, 1.607, 22.299], [7.193, 1.762, 18.872], [3.322, 0.314, 22.664], [3.338, 6.671, 18.572], [6.823, 9.445, 21.196], [-0.176, 4.2, 21.214], [1.571, 3.082, 20.917], [1.801, 5.234, 18.577], [6.821, 2.754, 22.734], [8.571, 1.607, 22.302], [8.574, 3.086, 20.921], [-0.275, 9.695, 19.174], [8.48, 3.202, 18.254], [4.69, 0.99, 17.642], [6.823, 8.009, 22.73], [1.567, 0.359, 20.713], [8.578, 5.613, 20.732], [8.571, 0.36, 20.713], [1.576, 8.329, 20.91], [6.74, 3.079, 16.856], [-0.178, 2.754, 22.735], [5.072, 0.356, 20.712], [1.566, 4.936, 16.663], [3.324, 4.197, 21.206], [1.06, 0.744, 18.636], [6.227, 8.92, 16.279], [5.468, 4.76, 15.429], [3.325, 8.011, 22.729], [9.042, 6.769, 18.623], [-0.153, 4.511, 15.676], [8.414, -0.063, 18.434], [8.843, 5.813, 16.915], [3.98, 3.433, 14.142], [5.075, 6.861, 22.309], [3.547, 4.136, 19.11], [8.236, 0.595, 16.523], [6.655, 9.615, 19.016], [6.821, 0.313, 22.669], [3.327, 5.566, 22.681], [8.66, 8.386, 17.519], [7.092, 3.817, 14.61], [9.806, 1.655, 18.56], [3.325, 9.446, 21.192], [1.931, 2.2, 17.543], [4.152, 5.85, 14.342], [6.825, 5.566, 22.686], [5.879, 6.136, 16.751], [8.575, 8.332, 20.918], [9.206, 3.093, 16.341], [5.344, 2.662, 18.343], [5.074, 3.081, 20.915], [-0.168, 5.566, 22.689], [1.571, 1.607, 22.301], [6.634, 4.295, 19.06], [5.089, 9.616, 17.702], [5.386, 5.986, 18.71], [4.268, 3.644, 16.697], [-0.174, 9.447, 21.194], [-0.181, 0.312, 22.67], [8.577, 6.864, 22.314], [4.468, 1.204, 13.525], [6.824, 4.2, 21.211], [-0.303, 4.5, 19.001], [3.322, 2.755, 22.73], [-0.171, 8.01, 22.728], [8.495, 8.398, 14.441], [7.581, 1.903, 15.351], [0.321, 6.701, 10.984], [6.972, 6.173, 14.327], [1.137, 3.203, 14.857], [7.006, 6.945, 19.0], [7.7, 4.22, 12.256], [3.133, 1.167, 15.122], [2.271, 8.344, 17.879], [2.175, 5.021, 12.614], [5.948, 1.203, 14.985], [2.64, 2.742, 15.879], [1.891, 5.675, 10.9], [4.562, 9.81, 12.831]]}, "run_times": ["melt and quench of 2 cells with the learned potential PET-MAD, 64 runs (158 atoms): 1,997 to 5,531 s each on 4 vCPUs (AMD EPYC, Intel Xeon).", "r²SCAN relaxation, 128 runs (158 atoms): 118 to 1,079 s each on 16 vCPUs (AMD EPYC, Intel Xeon).", "HSE06 single point, 4 runs (158 atoms): 459 to 984 s each on 16 vCPUs (AMD EPYC, Intel Xeon)."]}